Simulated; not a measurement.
{"series": "Zn on In's site in different crystals, at a charge of −1, as a scatterer of heat", "what_changes": "the host, in order of its own conductivity", "about": "These values are gathered from the members' own records, and the series may have further members that aren't given here. A pair of members is compared in the methods that have both. The methods disagree on it if two put it in opposite orders, each by more than any stated margin, and it's otherwise too close to tell if one is within that margin. Signs are counted likewise. A percentage is null where the mean size is within the margin. Agreement between methods doesn't show that they're right.", "quantities": [{"quantity": "the thermal resistivity that 1e20 defects per cm³ add at 300 K, in m K/kW", "methods_and_checks": ["Each value is from VASP's force constants in that method, our T-matrix for one defect, and phono3py's Boltzmann equation, with our own sum over the three lowest branches. HSE06 and PBEsol take part of their force constants from r²SCAN, so the three aren't independent. Scattering by free carriers is left out, and for dopants that give them the measured added resistivity is typically four times r²SCAN's. For other impurities r²SCAN's is typically off by a factor of 1.6, either way. Both missed our pass mark of 1.5. Defects nearly always lower the conductivity, so the tally of signs says little here."], "members": [{"member": "In2O3", "note": "It's at 24d (0.2838, 0, 0.25).", "r²SCAN": 3.64, "HSE06": 3.22, "PBEsol": 3.33}, {"member": "InAs", "r²SCAN": 6.88, "HSE06": 5.45, "PBEsol": 8.41}, {"member": "InN", "r²SCAN": 3.18, "HSE06": 2.84, "PBEsol": 3.29}], "agreement": {"all methods": {"on_each_member's_sign": {"agree": 3, "disagree": 0}, "on_each_pair's_order": {"agree": 3, "disagree": 0}}, "HSE06 against r²SCAN": {"on_each_member's_sign": {"agree": 3, "disagree": 0}, "on_each_pair's_order": {"agree": 3, "disagree": 0}, "mean_difference": -0.73, "mean_absolute_difference_as_percent_of_the_mean_size": 16.0, "mean_absolute_difference_in_changes_between_members_as_percent_of_their_mean_size": 29.5}, "PBEsol against r²SCAN": {"on_each_member's_sign": {"agree": 3, "disagree": 0}, "on_each_pair's_order": {"agree": 3, "disagree": 0}, "mean_difference": 0.443, "mean_absolute_difference_as_percent_of_the_mean_size": 14.2, "mean_absolute_difference_in_changes_between_members_as_percent_of_their_mean_size": 49.7}}}, {"quantity": "the fall in the conductivity, as a mean over directions, at 300 K with 1e20 defects per cm³, in per cent", "methods_and_checks": ["Each value is from VASP's force constants in that method, our T-matrix for one defect, and phono3py's Boltzmann equation, with our own sum over the three lowest branches. HSE06 and PBEsol take part of their force constants from r²SCAN, so the three aren't independent. Scattering by free carriers is left out, and for dopants that give them the measured added resistivity is typically four times r²SCAN's. For other impurities r²SCAN's is typically off by a factor of 1.6, either way. Both missed our pass mark of 1.5. Defects nearly always lower the conductivity, so the tally of signs says little here."], "members": [{"member": "In2O3", "note": "It's at 24d (0.2838, 0, 0.25).", "r²SCAN": 4.5, "HSE06": 3.8, "PBEsol": 3.9}, {"member": "InAs", "r²SCAN": 14.8, "HSE06": 13.4, "PBEsol": 15.4}, {"member": "InN", "r²SCAN": 26.6, "HSE06": 26.6, "PBEsol": 26.3}], "agreement": {"margin": 1.0, "all methods": {"on_each_member's_sign": {"agree": 3, "disagree": 0}, "on_each_pair's_order": {"agree": 3, "disagree": 0}}, "HSE06 against r²SCAN": {"on_each_member's_sign": {"agree": 3, "disagree": 0}, "on_each_pair's_order": {"agree": 3, "disagree": 0}, "mean_difference": -0.7, "mean_absolute_difference_as_percent_of_the_mean_size": 4.6, "mean_absolute_difference_in_changes_between_members_as_percent_of_their_mean_size": 6.3}, "PBEsol against r²SCAN": {"on_each_member's_sign": {"agree": 3, "disagree": 0}, "on_each_pair's_order": {"agree": 3, "disagree": 0}, "mean_difference": -0.1, "mean_absolute_difference_as_percent_of_the_mean_size": 3.3, "mean_absolute_difference_in_changes_between_members_as_percent_of_their_mean_size": 5.4}}}, {"quantity": "the guest's mean stiffness against being moved alone, as a change in per cent from that of the atom that it replaces", "methods_and_checks": ["Each value is from VASP's force constants in that method, our T-matrix for one defect, and phono3py's Boltzmann equation, with our own sum over the three lowest branches. HSE06 and PBEsol take part of their force constants from r²SCAN, so the three aren't independent. Scattering by free carriers is left out, and for dopants that give them the measured added resistivity is typically four times r²SCAN's. For other impurities r²SCAN's is typically off by a factor of 1.6, either way. Both missed our pass mark of 1.5."], "members": [{"member": "In2O3", "note": "It's at 24d (0.2838, 0, 0.25).", "r²SCAN": -59.0, "HSE06": -59.0, "PBEsol": -58.0}, {"member": "InAs", "r²SCAN": -34.0, "HSE06": -34.0, "PBEsol": -29.0}, {"member": "InN", "r²SCAN": -45.0, "HSE06": -47.0, "PBEsol": -44.0}], "agreement": {"margin": 2.0, "all methods": {"on_each_member's_sign": {"agree": 3, "disagree": 0}, "on_each_pair's_order": {"agree": 3, "disagree": 0}}, "HSE06 against r²SCAN": {"on_each_member's_sign": {"agree": 3, "disagree": 0}, "on_each_pair's_order": {"agree": 3, "disagree": 0}, "mean_difference": -0.667, "mean_absolute_difference_as_percent_of_the_mean_size": 1.4, "mean_absolute_difference_in_changes_between_members_as_percent_of_their_mean_size": 8.0}, "PBEsol against r²SCAN": {"on_each_member's_sign": {"agree": 3, "disagree": 0}, "on_each_pair's_order": {"agree": 3, "disagree": 0}, "mean_difference": 2.33, "mean_absolute_difference_as_percent_of_the_mean_size": 5.1, "mean_absolute_difference_in_changes_between_members_as_percent_of_their_mean_size": 16.0}}}]}